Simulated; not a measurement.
{"material": "ErPt₃ on 3C-SiC(001)", "family": "contacts to silicon carbide", "design": {"semiconductor": "3C-SiC", "face": "(001)", "contact": "ErPt3"}, "name": "ErPt₃ on 3C-SiC(001)", "semiconductor": "3C-SiC", "semiconductor_face": "(001)", "contact": "ErPt3", "contact_structure": "relaxed from COD 1524324", "contact_space_group": "Pm-3m", "spin": "none, so any magnetic order is left out", "terminating_element": null, "segregated_element": null, "method": "Periodic cells of alternating semiconductor and contact, each with two interfaces and its own orientation of the contact, which takes the strain. The learned potential PET-MAD chose each cell's endings and arrangement. Our DFT code then relaxed all but the semiconductor's middle in r²SCAN (PAW, 480 eV). A barrier joins r²SCAN's Fermi level to the bulk's HSE06 band edges through the electrostatic potential in that middle, with spin–orbit coupling in the valence edge. It and the interface energy are means of the cell's two interfaces. The interface energy is against the bulk semiconductor and the strained contact, whose strain energy is the learned potential's, at the chemical potentials given, which are in the middle of any range that is left free, and against the pure element for any added atoms. That with no reservoir has each cell at the potentials that favour it least, of those that the two crystals allow. A relaxation has settled once its forces are under 0.12 eV/Å and the next step promises under 0.03 eV, or once they are under 0.35 eV/Å and two steps have gained under 0.03 eV.", "check_against_measurements": {"summary": "This method failed its comparison with measurements on such contacts. Against 8 published barriers of cleanly laid or reacted contacts on bare 6H-SiC, it was 0.39 eV off (root mean square), and 0.18 eV too high on average. Seven more, on oxygen-covered 3C-SiC, were 0.71 eV too low. Over all 15, the difference between two contacts was 0.51 eV off, which is worse than the 0.41 eV of predicting none, and had the right sign in only 12 of 23 pairs that differ by 0.2 eV or more. Most compounds, and interface energies, are unchecked. The calculated gaps are 0.11 to 0.14 eV under the measured ones in Hara's thesis (Kyoto University). So these values are this method's, and aren't known to be a real contact's.", "properties": {}}, "known_limit": "Where our DFT code holds a lanthanide's 4f shell in the core, it uses pslibrary's PAW files with an added f projector. That projector was set by agreement with VASP, so a repeat in VASP isn't wholly independent.", "notes": ["with one cell, the barrier is that of the arrangement found, and another search could give a different one", "the 4f electrons of Er are held in the core, as for a trivalent atom", "every interface is clean and at 0 K; the search lets the outer 3 to 4 Å of each crystal mix, which for a reactive metal can take up most or all of the contact, as that may be only 11 Å thick", "the search is short and can miss the lowest arrangement, and the barriers have no image lowering or band bending", "the k-mesh is shifted to leave out the zone's centre, so states at a band's very edge aren't sampled; a negative barrier means that the Fermi level lies in the band, and its size is rough", "VASP supplied the band edges' small steps from the k-mesh to the true extrema, and the spin–orbit shift", "the learned potential was given Y in place of Er"], "electron_barrier_eV": 0.67, "hole_barrier_eV": 1.55, "hse06_band_gap_eV": 2.22, "interface_energy_J_per_m2": 0.96, "interface_energy_with_no_reservoir_J_per_m2": 1.62, "values_are": "means over the cells", "cells_without_a_result": 0, "barrier_standard_error_eV": 0.27, "barrier_standard_error_is": "from the 0.27 eV by which such a contact's cells usually scatter", "chemical_potentials_against_the_elements_eV": {"Si": -0.36, "C": -0.36, "Er": -2.31, "Pt": -0.77}, "cells": [{"contact_face": "(100)", "contact_strains_percent": [-4.2, -4.2], "area_angstrom2": 75.8, "formula": "C80Er15Pt49Si89", "electron_barrier_eV": 0.67, "hole_barrier_eV": 1.55, "interface_energy_J_per_m2": 0.96, "k_mesh": [4, 4, 1], "largest_force_eV_per_angstrom": 0.089, "relaxation_settled": true, "thickest_mixed_layer_angstrom": 0.8, "contact_atoms": 64, "contact_atoms_over_3.6_angstrom_from_the_semiconductors": 45, "structure_from_the_learned_potential": {"lattice_angstrom": [[6.157, 6.157, 0.0], [-6.157, 6.157, 0.0], [-1.55, -3.589, 38.847]], "species": ["Pt", "Pt", "Pt", "Er", "Er", "Er", "Er", "Er", "Pt", "Pt", "Pt", "Pt", "Pt", "Pt", "Pt", "Pt", "Si", "Si", "Si", "Si", "Si", "Si", "Si", "Si", "C", "C", "C", "C", "C", "C", "C", "C", "Si", "Si", "Si", "Si", "Si", "Si", "Si", "Si", "C", "C", "C", "C", "C", "C", "C", "C", "Si", "Si", "Si", "Si", "Si", "Si", "Si", "Si", "C", "C", "C", "C", "C", "C", "C", "C", "Si", "Si", "Si", "Si", "Si", "Si", "Si", "Si", "C", "C", "C", "C", "C", "C", "C", "C", "Si", "Si", "Si", "Si", "Si", "Si", "Si", "Si", "C", "C", "C", "C", "C", "C", "C", "C", "Si", "Si", "Si", "Si", "Si", "Si", "Si", "Si", "C", "C", "C", "C", "C", "C", "C", "C", "Si", "Si", "Si", "Si", "Si", "Si", "Si", "Si", "C", "C", "C", "C", "C", "C", "C", "C", "Si", "Si", "Si", "Si", "Si", "Si", "Si", "Si", "C", "C", "C", "C", "C", "C", "C", "C", "Si", "Si", "Si", "Si", "Si", "Si", "Si", "Si", "C", "C", "C", "C", "C", "C", "C", "C", "Si", "Si", "Si", "Si", "Si", "Si", "Si", "Si", "C", "C", "C", "C", "C", "C", "C", "C", "Si", "Si", "Si", "Si", "Si", "Si", "Si", "Si", "Pt", "Pt", "Pt", "Pt", "Pt", "Pt", "Pt", "Pt", "Si", "Er", "Er", "Er", "Er", "Er", "Pt", "Pt", "Pt", "Pt", "Pt", "Pt", "Pt", "Pt", "Pt", "Pt", "Pt", "Pt", "Pt", "Pt", "Pt", "Pt", "Pt", "Pt", "Pt", "Pt", "Er", "Er", "Er", "Er", "Er", "Pt", "Pt", "Pt", "Pt", "Pt", "Pt", "Pt", "Pt", "Pt", "Pt"], "cartesian_positions_angstrom": [[-0.198, 5.603, -14.58], [-1.33, 1.721, -14.538], [-3.768, 6.693, -14.552], [-1.339, 8.218, -14.428], [-2.621, 4.118, -14.461], [2.361, 6.528, -14.233], [1.199, 3.076, -14.375], [-0.11, 11.582, -14.225], [3.089, 4.357, -12.158], [-0.017, 1.576, -12.106], [3.265, 8.132, -12.098], [-0.026, 7.268, -12.089], [0.019, 4.6, -12.093], [-3.209, 7.684, -12.1], [-0.075, 10.005, -11.96], [-3.086, 5.03, -11.942], [1.614, 7.75, -10.466], [-1.606, 7.699, -10.392], [1.47, 10.768, -10.37], [4.592, 4.614, -10.379], [1.544, 4.606, -10.376], [-1.49, 4.606, -10.336], [-1.483, 1.564, -10.327], [1.478, 1.561, -10.323], [1.565, 6.186, -9.318], [4.62, 6.156, -9.283], [1.536, 9.233, -9.267], [-1.549, 9.23, -9.261], [-4.641, 6.155, -9.255], [-1.536, 6.168, -9.255], [-1.535, 3.085, -9.226], [1.538, 3.093, -9.229], [0.018, 6.176, -8.196], [3.075, 6.165, -8.189], [-0.003, 9.231, -8.176], [-3.083, 6.157, -8.175], [-3.079, 9.237, -8.162], [3.069, 9.239, -8.165], [-0.008, 12.312, -8.162], [0.006, 3.092, -8.147], [3.08, 4.628, -7.09], [3.078, 7.695, -7.086], [0.007, 4.64, -7.086], [0.006, 7.699, -7.087], [-0.005, 10.772, -7.084], [-3.083, 4.621, -7.083], [-3.081, 7.694, -7.082], [-0.004, 1.54, -7.077], [-1.538, 4.626, -5.993], [-1.537, 7.695, -5.993], [1.542, 4.626, -5.99], [1.54, 7.697, -5.99], [4.615, 4.62, -5.99], [1.537, 10.776, -5.989], [-4.618, 7.696, -5.986], [4.615, 7.697, -5.987], [-1.539, 3.083, -4.904], [-1.54, 6.16, -4.901], [-4.619, 6.157, -4.9], [1.539, 3.082, -4.904], [1.54, 6.16, -4.899], [1.539, 9.236, -4.902], [-1.54, 9.236, -4.904], [4.617, 6.158, -4.9], [0.0, 0.0, -3.81], [0.0, 3.079, -3.81], [-3.079, 3.079, -3.81], [-3.079, 6.157, -3.81], [3.079, 3.079, -3.81], [3.079, 6.157, -3.81], [0.0, 6.157, -3.81], [0.0, 9.236, -3.81], [0.0, 1.539, -2.721], [0.0, 4.618, -2.721], [-3.079, 4.618, -2.721], [-3.079, 7.696, -2.721], [3.079, 4.618, -2.721], [3.079, 7.696, -2.721], [0.0, 7.696, -2.721], [0.0, 10.775, -2.721], [1.539, 10.775, -1.633], [1.539, 1.539, -1.633], [4.618, 7.696, -1.633], [-1.539, 4.618, -1.633], [-1.539, 7.696, -1.633], [4.618, 4.618, -1.633], [1.539, 4.618, -1.633], [1.539, 7.696, -1.633], [-4.618, 6.157, -0.544], [1.539, 3.079, -0.544], [-1.539, 3.079, -0.544], [-1.539, 6.157, -0.544], [-1.539, 9.236, -0.544], [4.618, 6.157, -0.544], [1.539, 6.157, -0.544], [1.539, 9.236, -0.544], [-3.079, 3.079, 0.544], [-3.079, 6.157, 0.544], [0.0, 0.0, 0.544], [0.0, 3.079, 0.544], [0.0, 6.157, 0.544], [0.0, 9.236, 0.544], [3.079, 3.079, 0.544], [3.079, 6.157, 0.544], [-3.079, 4.618, 1.633], [-3.079, 7.696, 1.633], [0.0, 1.539, 1.633], [0.0, 4.618, 1.633], [0.0, 7.696, 1.633], [0.0, 10.775, 1.633], [3.079, 4.618, 1.633], [3.079, 7.696, 1.633], [4.618, 7.696, 2.721], [-1.539, 4.618, 2.721], [-4.618, 4.618, 2.721], [1.539, 1.539, 2.721], [1.539, 4.618, 2.721], [1.539, 7.696, 2.721], [-1.539, 7.696, 2.721], [4.618, 4.618, 2.721], [-1.539, 3.079, 3.81], [-1.539, 6.157, 3.81], [-4.618, 6.157, 3.81], [1.539, 3.079, 3.81], [1.539, 6.157, 3.81], [1.539, 9.236, 3.81], [-1.539, 9.236, 3.81], [4.618, 6.157, 3.81], [0.001, -0.002, 4.897], [0.001, 3.076, 4.897], [-3.079, 3.077, 4.897], [-3.078, 6.155, 4.898], [3.079, 3.077, 4.896], [3.078, 6.155, 4.898], [0.001, 6.155, 4.898], [0.001, 9.234, 4.896], [-0.0, 7.696, 5.99], [-3.077, 7.697, 5.989], [-0.001, 10.773, 5.988], [0.002, 1.537, 5.991], [3.079, 4.614, 5.99], [0.002, 4.614, 5.991], [3.075, 7.695, 5.99], [-3.08, 4.615, 5.99], [4.616, 7.69, 7.072], [-1.539, 4.612, 7.074], [-1.538, 10.768, 7.076], [-4.614, 7.69, 7.078], [-1.537, 7.7, 7.077], [1.542, 4.612, 7.078], [1.536, 7.7, 7.081], [1.537, 10.77, 7.078], [-1.54, 6.158, 8.158], [-1.548, 3.068, 8.167], [1.542, 6.155, 8.167], [4.619, 6.148, 8.166], [-4.616, 6.15, 8.172], [1.55, 3.07, 8.176], [-1.531, 9.237, 8.184], [1.525, 9.24, 8.182], [-0.005, 6.167, 9.24], [-0.002, 3.059, 9.239], [3.082, 6.158, 9.248], [-3.068, 6.142, 9.254], [-0.0, 12.293, 9.255], [3.067, 9.237, 9.258], [-3.064, 9.225, 9.268], [-0.003, 9.248, 9.3], [-0.028, 4.613, 10.294], [-3.08, 4.612, 10.347], [0.002, 1.511, 10.334], [3.07, 7.692, 10.342], [3.101, 4.616, 10.355], [-3.054, 7.684, 10.355], [0.004, 7.689, 10.36], [0.007, 10.802, 10.414], [1.518, 4.647, 11.332], [-4.594, 7.533, 11.412], [-1.541, 1.572, 11.415], [-1.55, 4.552, 11.446], [-1.534, 7.601, 11.486], [1.553, 7.725, 11.49], [4.609, 4.73, 11.522], [-4.57, 4.668, 11.536], [1.209, 3.063, 12.949], [-1.012, 9.208, 13.088], [1.175, 6.057, 13.11], [-1.479, 6.036, 13.227], [-1.532, 3.009, 13.224], [1.622, 9.238, 13.256], [4.131, 6.355, 13.249], [-4.404, 6.245, 13.318], [3.142, 4.153, 13.774], [-0.365, 11.719, 15.438], [-2.931, 4.385, 15.517], [-1.757, 8.026, 15.618], [2.055, 6.884, 15.673], [0.778, 3.138, 15.723], [-0.43, 5.626, 15.792], [-1.655, 1.883, 15.794], [0.746, 9.282, 15.888], [-4.165, 6.811, 15.966], [3.28, 4.387, 16.059], [3.892, 6.241, 17.936], [-3.52, 8.667, 17.984], [-4.753, 4.977, 17.944], [0.161, 7.44, 17.928], [-1.077, 3.755, 17.882], [2.636, 8.692, 17.905], [1.382, 5.004, 17.953], [0.157, 1.278, 17.939], [-1.032, 9.908, 17.955], [-2.278, 6.194, 17.934], [-1.684, 1.912, 20.086], [3.257, 4.372, 20.117], [-4.136, 6.843, 20.141], [0.795, 9.296, 20.098], [-0.435, 5.6, 20.138], [2.019, 6.832, 20.103], [0.777, 3.136, 20.083], [-0.442, 11.755, 20.109], [-1.665, 8.067, 20.098], [-2.898, 4.374, 20.088], [3.88, 6.21, 22.257], [-3.527, 8.636, 22.318], [-4.739, 5.023, 22.262], [0.155, 7.408, 22.303], [-1.043, 3.802, 22.294], [2.633, 8.705, 22.232], [1.391, 4.917, 22.284], [0.176, 1.316, 22.277], [-1.044, 9.881, 22.286], [-2.276, 6.258, 22.294]]}, "structure_relaxed_in_r2scan": {"lattice_angstrom": [[6.157, 6.157, 0.0], [-6.157, 6.157, 0.0], [-1.526, -3.507, 38.696]], "species": ["Pt", "Pt", "Pt", "Er", "Er", "Er", "Er", "Er", "Pt", "Pt", "Pt", "Pt", "Pt", "Pt", "Pt", "Pt", "Si", "Si", "Si", "Si", "Si", "Si", "Si", "Si", "C", "C", "C", "C", "C", "C", "C", "C", "Si", "Si", "Si", "Si", "Si", "Si", "Si", "Si", "C", "C", "C", "C", "C", "C", "C", "C", "Si", "Si", "Si", "Si", "Si", "Si", "Si", "Si", "C", "C", "C", "C", "C", "C", "C", "C", "Si", "Si", "Si", "Si", "Si", "Si", "Si", "Si", "C", "C", "C", "C", "C", "C", "C", "C", "Si", "Si", "Si", "Si", "Si", "Si", "Si", "Si", "C", "C", "C", "C", "C", "C", "C", "C", "Si", "Si", "Si", "Si", "Si", "Si", "Si", "Si", "C", "C", "C", "C", "C", "C", "C", "C", "Si", "Si", "Si", "Si", "Si", "Si", "Si", "Si", "C", "C", "C", "C", "C", "C", "C", "C", "Si", "Si", "Si", "Si", "Si", "Si", "Si", "Si", "C", "C", "C", "C", "C", "C", "C", "C", "Si", "Si", "Si", "Si", "Si", "Si", "Si", "Si", "C", "C", "C", "C", "C", "C", "C", "C", "Si", "Si", "Si", "Si", "Si", "Si", "Si", "Si", "C", "C", "C", "C", "C", "C", "C", "C", "Si", "Si", "Si", "Si", "Si", "Si", "Si", "Si", "Pt", "Pt", "Pt", "Pt", "Pt", "Pt", "Pt", "Pt", "Si", "Er", "Er", "Er", "Er", "Er", "Pt", "Pt", "Pt", "Pt", "Pt", "Pt", "Pt", "Pt", "Pt", "Pt", "Pt", "Pt", "Pt", "Pt", "Pt", "Pt", "Pt", "Pt", "Pt", "Pt", "Er", "Er", "Er", "Er", "Er", "Pt", "Pt", "Pt", "Pt", "Pt", "Pt", "Pt", "Pt", "Pt", "Pt"], "cartesian_positions_angstrom": [[-0.221, 5.549, -14.53], [-1.357, 1.647, -14.486], [-3.758, 6.637, -14.448], [-1.325, 8.155, -14.431], [-2.638, 4.024, -14.384], [2.35, 6.467, -14.295], [1.143, 3.024, -14.356], [-0.077, 11.558, -14.154], [3.046, 4.395, -12.069], [-0.042, 1.57, -12.131], [3.239, 7.945, -12.114], [0.045, 7.23, -12.157], [-0.017, 4.606, -12.08], [-3.197, 7.8, -12.095], [-0.012, 9.922, -11.944], [-3.102, 5.166, -11.976], [1.61, 7.724, -10.43], [-1.544, 7.7, -10.411], [1.516, 10.776, -10.367], [4.643, 4.609, -10.384], [1.482, 4.609, -10.341], [-1.528, 4.61, -10.331], [-1.484, 1.555, -10.312], [1.453, 1.561, -10.325], [1.552, 6.176, -9.287], [4.63, 6.148, -9.276], [1.541, 9.233, -9.266], [-1.535, 9.225, -9.263], [-4.631, 6.16, -9.253], [-1.535, 6.173, -9.253], [-1.544, 3.083, -9.226], [1.533, 3.086, -9.223], [0.009, 6.177, -8.181], [3.079, 6.157, -8.184], [0.003, 9.235, -8.174], [-3.079, 6.161, -8.174], [-3.076, 9.231, -8.169], [3.072, 9.234, -8.162], [-0.0, 12.31, -8.158], [-0.002, 3.09, -8.142], [3.083, 4.621, -7.086], [3.079, 7.69, -7.081], [0.003, 4.636, -7.076], [0.006, 7.702, -7.078], [-0.001, 10.773, -7.077], [-3.081, 4.62, -7.08], [-3.08, 7.695, -7.077], [-0.005, 1.539, -7.072], [-1.54, 4.624, -5.99], [-1.538, 7.697, -5.991], [1.543, 4.623, -5.991], [1.541, 7.696, -5.988], [4.618, 4.619, -5.989], [1.54, 10.776, -5.988], [-4.617, 7.697, -5.987], [4.614, 7.696, -5.985], [-1.539, 3.081, -4.901], [-1.54, 6.16, -4.898], [-4.618, 6.158, -4.898], [1.54, 3.081, -4.901], [1.541, 6.158, -4.898], [1.541, 9.236, -4.899], [-1.54, 9.236, -4.9], [4.617, 6.157, -4.898], [0.0, 0.0, -3.81], [0.0, 3.079, -3.81], [-3.079, 3.079, -3.81], [-3.079, 6.157, -3.81], [3.079, 3.079, -3.81], [3.079, 6.157, -3.81], [0.0, 6.157, -3.81], [0.0, 9.236, -3.81], [0.0, 1.539, -2.721], [0.0, 4.618, -2.721], [-3.079, 4.618, -2.721], [-3.079, 7.696, -2.721], [3.079, 4.618, -2.721], [3.079, 7.696, -2.721], [0.0, 7.696, -2.721], [0.0, 10.775, -2.721], [1.539, 10.775, -1.633], [1.539, 1.539, -1.633], [4.618, 7.696, -1.633], [-1.539, 4.618, -1.633], [-1.539, 7.696, -1.633], [4.618, 4.618, -1.633], [1.539, 4.618, -1.633], [1.539, 7.696, -1.633], [-4.618, 6.157, -0.544], [1.539, 3.079, -0.544], [-1.539, 3.079, -0.544], [-1.539, 6.157, -0.544], [-1.539, 9.236, -0.544], [4.618, 6.157, -0.544], [1.539, 6.157, -0.544], [1.539, 9.236, -0.544], [-3.079, 3.079, 0.544], [-3.079, 6.157, 0.544], [0.0, 0.0, 0.544], [0.0, 3.079, 0.544], [0.0, 6.157, 0.544], [0.0, 9.236, 0.544], [3.079, 3.079, 0.544], [3.079, 6.157, 0.544], [-3.079, 4.618, 1.633], [-3.079, 7.696, 1.633], [0.0, 1.539, 1.633], [0.0, 4.618, 1.633], [0.0, 7.696, 1.633], [0.0, 10.775, 1.633], [3.079, 4.618, 1.633], [3.079, 7.696, 1.633], [4.618, 7.696, 2.721], [-1.539, 4.618, 2.721], [-4.618, 4.618, 2.721], [1.539, 1.539, 2.721], [1.539, 4.618, 2.721], [1.539, 7.696, 2.721], [-1.539, 7.696, 2.721], [4.618, 4.618, 2.721], [-1.539, 3.079, 3.81], [-1.539, 6.157, 3.81], [-4.618, 6.157, 3.81], [1.539, 3.079, 3.81], [1.539, 6.157, 3.81], [1.539, 9.236, 3.81], [-1.539, 9.236, 3.81], [4.618, 6.157, 3.81], [0.0, -0.004, 4.901], [0.0, 3.076, 4.901], [-3.079, 3.076, 4.9], [-3.079, 6.154, 4.902], [3.078, 3.076, 4.899], [3.077, 6.155, 4.902], [-0.0, 6.155, 4.902], [0.0, 9.234, 4.9], [-0.003, 7.695, 5.993], [-3.081, 7.696, 5.991], [-0.001, 10.77, 5.993], [0.001, 1.536, 5.992], [3.077, 4.612, 5.992], [0.0, 4.612, 5.994], [3.075, 7.695, 5.992], [-3.081, 4.613, 5.993], [4.617, 7.692, 7.078], [-1.541, 4.61, 7.082], [-1.542, 10.766, 7.082], [-4.617, 7.69, 7.084], [-1.544, 7.699, 7.082], [1.539, 4.61, 7.085], [1.535, 7.697, 7.085], [1.537, 10.768, 7.087], [-1.546, 6.158, 8.16], [-1.544, 3.065, 8.173], [1.54, 6.153, 8.169], [4.619, 6.15, 8.165], [-4.615, 6.151, 8.177], [1.542, 3.067, 8.182], [-1.545, 9.234, 8.185], [1.525, 9.233, 8.185], [-0.011, 6.166, 9.242], [-0.002, 3.059, 9.261], [3.084, 6.161, 9.25], [-3.07, 6.138, 9.266], [-0.002, 12.297, 9.258], [3.07, 9.23, 9.266], [-3.079, 9.222, 9.282], [-0.015, 9.236, 9.294], [-0.031, 4.62, 10.306], [-3.078, 4.604, 10.345], [-0.006, 1.508, 10.36], [3.07, 7.682, 10.35], [3.089, 4.621, 10.356], [-3.068, 7.681, 10.374], [-0.005, 7.684, 10.358], [0.003, 10.789, 10.392], [1.511, 4.744, 11.349], [-4.601, 7.522, 11.442], [-1.558, 1.542, 11.446], [-1.556, 4.551, 11.462], [-1.543, 7.587, 11.49], [1.544, 7.72, 11.482], [4.611, 4.704, 11.492], [-4.583, 4.635, 11.504], [1.13, 3.118, 12.906], [-1.008, 9.203, 13.088], [1.097, 6.115, 13.185], [-1.521, 6.028, 13.265], [-1.56, 2.971, 13.25], [1.616, 9.242, 13.254], [4.118, 6.245, 13.292], [-4.401, 6.174, 13.3], [3.127, 4.018, 13.684], [-0.337, 11.789, 15.472], [-2.906, 4.406, 15.541], [-1.696, 8.046, 15.672], [2.075, 6.948, 15.658], [0.778, 3.157, 15.718], [-0.381, 5.65, 15.724], [-1.645, 1.918, 15.746], [0.761, 9.327, 15.805], [-4.122, 6.856, 15.862], [3.296, 4.437, 15.915], [3.901, 6.262, 17.876], [-3.499, 8.711, 17.892], [-4.734, 5.004, 17.888], [0.191, 7.479, 17.876], [-1.055, 3.789, 17.843], [2.661, 8.721, 17.873], [1.415, 5.037, 17.87], [0.178, 1.305, 17.876], [-1.029, 9.951, 17.887], [-2.264, 6.226, 17.883], [-1.669, 1.929, 20.024], [3.273, 4.394, 20.044], [-4.122, 6.864, 20.043], [0.812, 9.316, 20.021], [-0.418, 5.627, 20.034], [2.036, 6.852, 20.045], [0.801, 3.164, 20.006], [-0.431, 11.776, 20.038], [-1.646, 8.099, 20.025], [-2.886, 4.401, 20.036], [3.881, 6.226, 22.184], [-3.507, 8.651, 22.209], [-4.731, 5.056, 22.181], [0.166, 7.422, 22.246], [-1.031, 3.834, 22.177], [2.632, 8.725, 22.156], [1.393, 4.952, 22.194], [0.188, 1.331, 22.177], [-1.017, 9.899, 22.208], [-2.256, 6.302, 22.222]]}}], "notes_on_the_results": {"notes": ["the search could add or remove atoms at the chemical potentials given, as if from a reservoir, and the interface energy includes what that gained; had the two crystals been their only source, with pure elements left over, the same cells would give 1.62 J/m², or less if those elements reacted in turn"]}, "run_times": ["structure search with the learned potential PET-MAD (233 atoms): 1,426 s on 16 vCPUs (AMD EPYC).", "r²SCAN relaxation in our DFT code (233 atoms): 356 s on 16 vCPUs (Intel Xeon).", "r²SCAN single point in our DFT code (233 atoms): 4,704 s on 16 vCPUs (Intel Xeon)."]}